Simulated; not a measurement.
{"formula": "BaCuScSe3", "space_group": "P2_1/m", "property": "refractive index and optical absorption", "method": {"name": "r²SCAN+rVV10 by independent particles, moved to HSE06's gap, without excitons, local fields, phonons or spin–orbit coupling", "program": "dft", "known_error": "In our tests on 54 crystals with direct gaps over 1.2 eV, it missed the refractive index measured below the gap by 3% on average, while Abbe numbers were about a quarter too high, and absorption near the edge was often only half the measured."}, "notes": ["The onsets share the error of HSE06's gap. In our tests on 80 compounds of Cu or Ag, HSE06 missed the measured gap by 0.35 eV on average, and was usually too narrow.", "The remaining notes are on the crystal's structure and ground state.", "r²SCAN+rVV10 puts Cu's and Ag's filled d levels too high, so such a compound's gap is typically 0.6 to 1.1 eV too narrow, and can close."], "caution": "Some of these results are doubtful; see the notes after them.", "values": {"refractive_index_at_long_wavelengths": 2.65, "electronic_permittivity": 7.03, "refractive_index_at_589_nm": 2.98, "refractive_index_at_589_nm_by_polarisation": {"at 24° from a": 2.8, "along b": 2.97, "at 42° from c": 3.14}, "birefringence_at_long_wavelengths": 0.169, "birefringence_at_589_nm": 0.335, "abbe_number": null, "onset_of_direct_absorption_at_1_per_μm_eV": 2.09, "onset_above_band_gap_eV": 0.85, "onset_of_direct_absorption_at_10_per_μm_eV": 2.77, "direct_absorption_at_589_nm_per_μm": 1.1, "efficiency_of_an_ideal_solar_cell_0.5_μm_thick_by_direct_absorption_percent": 14.4}, "structure": {"cell": {"a": 8.451, "b": 4.032, "c": 9.115, "beta": 107.44}, "sites": [["Ba", "2e", 0.2074, 0.25, 0.2523], ["Cu", "2e", 0.0791, 0.25, 0.5897], ["Sc", "2e", 0.6779, 0.25, 0.155], ["Se", "2e", 0.1117, 0.25, 0.8658], ["Se", "2e", 0.5411, 0.25, 0.8435], ["Se", "2e", 0.7726, 0.25, 0.4621]], "relaxed_in": "r²SCAN+rVV10", "starting_structure": "a calculated one from the Open Quantum Materials Database"}, "ground_state": {"method": "r²SCAN+rVV10", "program": "dft", "energy_above_hull_meV_per_atom": 27, "magnetic_order": "none"}, "notes_on_the_results": {"notes": ["Every transition is moved up by 0.64 eV, which makes the least direct gap 1.24 eV, as in HSE06. That is also its band gap.", "The transition across r²SCAN+rVV10's least direct gap, at Γ, is forbidden or nearly so: its Kane energy 2|p|²/m is under 0.01 eV. The first transition at that point whose mean Kane energy is 1 eV or more lies 1.57 eV higher.", "Direct absorption that is under 1 per μm, but can still matter in a thick piece, begins at the least direct gap of 1.24 eV.", "Some polarisation reaches 1 per μm at 1.82 eV, and at 2.26 eV all of them do, a spread of 0.44 eV. The first polarisation lies at 36° from a and the last along b, 90° apart.", "Up to 8 eV, the mean ε₂, smoothed by 0.1 eV, has peaks of 6.2 at 3.0 eV, 7.6 at 4.8 eV and 7.9 at 6.1 eV.", "Light of 589 nm lies above the direct gap, so the index there is the real part of a complex one, which we haven't tested and which can change fast with the wavelength. The mean index rises by 0.4301 from 656 to 486 nm, for an Abbe number of 4.6, which doesn't count, since the crystal absorbs at or near those wavelengths.", "Sunlight (AM1.5G) offers 38.1 mA/cm² above the band gap of 1.24 eV, of which a film 500 nm thick on a mirror, with no reflection at its front, absorbs 17.0. With only the radiative loss of a perfect absorber with that gap, a film's efficiency would be 14.4%. That is as uncertain as the absorption near the edge.", "The shift exceeds the gap that it corrects, so the strength of the absorption near the edge is uncertain.", "The remaining notes are on the crystal's structure and ground state.", "The crystal lies 27 meV per atom above another structure of this formula, one from OQMD in space group Cmcm."]}, "run_times": {"this_property": ["HSE06 single point with band energies (12 atoms, 48 k-points, bands at 2 k-points): 29 s on 16 vCPUs (AMD EPYC).", "r²SCAN+rVV10 single point with independent-particle optics (12 atoms, 120 k-points, 163 bands, k·p interpolation between the k-points): 52 s on 16 vCPUs (AMD EPYC).", "r²SCAN+rVV10 single point with independent-particle optics (12 atoms, 120 k-points, 1 k-point for the optics, 39 empty bands): 23 s on 16 vCPUs (AMD EPYC).", "Together these used 28 vCPU-minutes."]}}